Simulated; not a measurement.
{"formula": "Ce2HfVN5", "space_group": "Cmc2_1", "property": "band gap", "method": {"name": "HSE06, without phonons or spin–orbit coupling", "program": "dft", "known_error": "In our tests HSE06 and r²SCAN disagreed on which magnets are half-metals, as on Co₂MnSi and Co₂FeSi, and we have no test of one spin's gap against measurement."}, "notes": ["HSE06 exaggerates a metal's splitting of the spins, and can make a half-metal of one that really has no such gap, or no moments.", "The calculation keeps the crystal's symmetry, so it could miss a gap that needs orbitals or charges to order, or atoms to pair.", "The remaining notes are on the crystal's structure and ground state.", "r²SCAN leaves the 4f electron of trivalent Ce at the Fermi level, which can make an insulator a metal. A partly filled 4f shell has several states in r²SCAN, and a calculation can end in one that is up to 0.1 eV per atom above the lowest.", "r²SCAN can give a metal moments that are too large, or that the real one lacks, and can choose the wrong order."], "caution": "Some of these results are doubtful; see the notes after them.", "structure": {"cell": {"a": 3.341, "b": 13.362, "c": 10.349}, "sites": [["Ce", "4a", 0, 0.1108, 0], ["Ce", "4a", 0, 0.1435, 0.392], ["Hf", "4a", 0, 0.21, 0.6831], ["V", "4a", 0, 0.4828, 0.2282], ["N", "4a", 0, 0.0442, 0.6505], ["N", "4a", 0, 0.2837, 0.0347], ["N", "4a", 0, 0.3152, 0.3131], ["N", "4a", 0, 0.3702, 0.6891], ["N", "4a", 0, 0.4909, 0.899]], "relaxed_in": "r²SCAN", "starting_structure": "a calculated one from the Alexandria database"}, "values": {"band_gap_eV": 0.0, "gap_of_one_spin_eV": 1.29, "sizes_of_the_largest_moments_within_atomic_spheres_μB": {"Ce": 0.88, "V": 0.21}}, "ground_state": {"method": "r²SCAN", "program": "dft", "energy_above_hull_meV_per_atom": 58, "band_gap_eV": 0.0, "band_gap_with_spin_orbit_eV": 0.0, "magnetic_order": "ferromagnetic"}, "notes_on_the_results": {"notes": ["The bands touch, cross or nearly do, so any gap is under 0.05 eV.", "The band edges aren't followed once the gap has closed, so how far the bands overlap or have crossed is unknown.", "It is a half-metal in HSE06: the minority spin has a gap of 1.29 eV, with the Fermi level about 1.1 eV above the gap's lower edge.", "HSE06's state is the lower of two that were found with the d or f orbitals filled differently, by 4 meV per atom.", "In r²SCAN it isn't a half-metal."]}, "run_times": {"this_property": ["HSE06 single point with band energies, 3 runs (18 atoms, 80 k-points, spin-polarised): from 49 min to 85 min (both of those: bands at 5 k-points) on 16 vCPUs (Intel Xeon), summing to 3.1 h.", "PBEsol+U single point, with its SCF unconverged (18 atoms, 12 k-points, spin-polarised): 1.9 min on 4 vCPUs (Intel Xeon).", "PBEsol+U single point, 4 runs (18 atoms, 12 k-points, spin-polarised): 54 s to 5.9 min each on 4 vCPUs (Intel Xeon), summing to 8.7 min.", "PBEsol+U search for the lowest filling of the orbitals (18 atoms, 12 k-points, spin-polarised, light settings): 14 min on 4 vCPUs (Intel Xeon).", "Together these used 52 vCPU-hours."]}}